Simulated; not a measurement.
{"formula": "MgNiGe2", "space_group": "P4/nmm", "property": "relaxed structure and formation energy", "method": {"name": "r²SCAN", "program": "dft", "known_error": "On alloys and other crystals with few anions or none in our tests, it missed measured formation enthalpies by 0.05 eV per atom and volumes by 1.5% on average. Its competing phases and elements may have used any of our builds. Put on one zero, their energies agreed within 0.13 meV per atom in nine of ten, but about one magnetic run in fifty ended in another state."}, "notes": ["A learned potential took the relaxation's first steps, and DFT finished it. No distortion of lower symmetry was looked for, except any that an order of spins or orbitals brings, so the crystal may be unstable against one.", "The hull is built from a list of measured and predicted phases of these elements, in the same method. Most of those were relaxed by a learned potential and then loosely by DFT, which in a few left the potential's cell as it was.", "In our tests the cohesive energies of 22 transition metals missed by 0.4 eV per atom on average, and a compound carries its elements' errors in proportion.", "The states at the Fermi level are averaged over about 0.1 eV.", "A label such as Ge1 counts that element's sites, in the structure's order.", "The formation energy is relative to hcp Mg, ferromagnetic fcc Ni and diamond Ge."], "values": {"formation_energy_eV_per_atom": -0.168, "energy_above_hull_meV_per_atom": 104, "cohesive_energy_eV_per_atom": 3.7, "band_gap_eV": 0.0, "states_at_fermi_level_per_eV_per_atom": 0.3, "unenhanced_sommerfeld_coefficient_mJ_per_K2_per_mol_of_atoms": 0.72, "density_g_per_cm3": 6.01, "volume_Å3_per_atom": 15.76, "magnetic_order": "none", "dimensions_of_bonding": 3, "is_polar": false, "nearest_neighbours_Å": {"Ni–Ge": 2.36, "Mg–Ge": 2.69}, "neighbours": {"Mg": "9 Ge (1 at 2.69, 4 at 3.04 and 4 at 3.05 Å) and 4 Ni at 2.78 Å", "Ni": "5 Ge (1 at 2.36 and 4 at 2.43 Å) and 4 Mg at 2.78 Å", "Ge1": "4 Ni at 2.43 Å, 4 Ge at 2.65 Å and 4 Mg at 3.05 Å [distorted cuboctahedron]", "Ge2": "1 Ni at 2.36 Å, 5 Mg (1 at 2.69 and 4 at 3.04 Å) and 4 Ge at 2.90 Å"}, "shortest_distances_of_other_pairs_Å": {"Mg–Mg": 3.74, "Ni–Ni": 3.74}, "lowest_mixture_of_other_formulas": [{"formula": "MgNiGe", "space_group": "Pnma", "share_of_atoms": 0.75, "formation_energy_eV_per_atom": -0.363, "structure_is_from": "the Materials Project"}, {"formula": "Ge", "share_of_atoms": 0.25}], "energy_above_that_mixture_meV_per_atom": 104}, "structure": {"origin_choice": 2, "cell": {"a": 3.743, "c": 9.003}, "sites": [["Mg", "2c", 0.25, 0.25, 0.2673], ["Ni", "2c", 0.25, 0.25, 0.8273], ["Ge", "2a", 0.75, 0.25, 0], ["Ge", "2c", 0.25, 0.25, 0.5657]], "relaxed_in": "r²SCAN", "before_relaxation": {"source": "a calculated one from the Alexandria database", "space_group": "P4/nmm", "origin_choice": 2, "cell": {"a": 3.768, "c": 9.166}, "sites": [["Mg", "2c", 0.25, 0.25, 0.267], ["Ni", "2c", 0.25, 0.25, 0.826], ["Ge", "2a", 0.75, 0.25, 0], ["Ge", "2c", 0.25, 0.25, 0.5656]]}}, "notes_on_the_results": {"notes": ["Another structure of this formula, one from Alexandria in space group Cmcm, lies 18 meV per atom below the crystal. That structure has a formation energy of −0.186 eV per atom and 15.6 Å³ per atom, and is listed with 8 atoms in its primitive cell. On its own mesh of k-points, that structure's gap is zero in r²SCAN.", "No lower state came from starting with parallel spins."]}, "run_times": {"relaxation_and_ground_state": ["The learned potential PET-OMat, first guess at the structure, which DFT may not use (8 atoms): 6 s on 4 vCPUs (AMD EPYC).", "r²SCAN single point, 5 runs (8 atoms): from 8 s (256 k-points, light settings) to 15 s (726 k-points) on 4 vCPUs (Intel Xeon), summing to 56 s.", "r²SCAN relaxation (8 atoms, 294 k-points, 6 steps): 15 s on 4 vCPUs (Intel Xeon).", "r²SCAN relaxation (8 atoms, 726 k-points, 5 steps): 9 s on 16 vCPUs (Intel Xeon).", "r²SCAN single point with band energies (8 atoms, 384 k-points, bands at 178 k-points): 13 s on 4 vCPUs (Intel Xeon).", "Together these used 8.4 vCPU-minutes."]}}